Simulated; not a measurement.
{"formula": "GaSbS3", "space_group": "Pnma", "property": "electric field gradients and quadrupole couplings", "method": {"name": "r²SCAN+rVV10", "program": "dft", "known_error": "In our tests on 74 crystals, 83 quadrupole couplings of various elements lay typically 10% from the measured ones, and within 25% four times in five, though small ones can be far off."}, "notes": ["The gradients are for atoms at rest. Vzz is the tensor's principal value of largest size. A coupling is the size of eQVzz/h, for the isotope's tabulated quadrupole moment Q (Stone, IAEA, INDC(NDS)-0833, 2021). A site's number counts its element's sites in the structure's order.", "Spin–orbit coupling is left out, which can move the gradients at and beside Sb. In our tests it moved some heavy elements' by next to nothing, and Bi's in Bi₂Se₃ by over half.", "The remaining notes are on the crystal's structure and ground state.", "The gap in r²SCAN+rVV10 is typically 20 to 30% too narrow, by our tests."], "values": {"sites": {"Ga": {"Vzz_1e21_V_per_m2": -8.47, "asymmetry": 0.63, "isotope": "69Ga", "quadrupole_coupling_size_MHz": 35.0, "highest_NQR_line_MHz": 18.6}, "Sb": {"Vzz_1e21_V_per_m2": -24.9, "asymmetry": 0.09, "Vzz_axis": "towards a neighbouring S", "isotope": "121Sb", "quadrupole_coupling_size_MHz": 327, "highest_NQR_line_MHz": 97.9}, "S1": {"Vzz_1e21_V_per_m2": -7.01, "asymmetry": 0.08, "isotope": "33S", "quadrupole_coupling_size_MHz": 11.8, "highest_NQR_line_MHz": 5.89}, "S2": {"Vzz_1e21_V_per_m2": 9.12, "asymmetry": 0.01, "isotope": "33S", "quadrupole_coupling_size_MHz": 15.3, "highest_NQR_line_MHz": 7.65}, "S3": {"Vzz_1e21_V_per_m2": 7.72, "asymmetry": 0.29, "isotope": "33S", "quadrupole_coupling_size_MHz": 12.9, "highest_NQR_line_MHz": 6.56}}}, "structure": {"cell": {"a": 9.093, "b": 3.841, "c": 13.016}, "sites": [["Ga", "4c", 0.0933, 0.25, 0.0738], ["Sb", "4c", 0.0237, 0.25, 0.6284], ["S", "4c", 0.0529, 0.25, 0.8974], ["S", "4c", 0.148, 0.25, 0.462], ["S", "4c", 0.277, 0.25, 0.1863]], "relaxed_in": "r²SCAN+rVV10", "starting_structure": "a guess, made by putting other elements into another crystal's structure, and relaxing or resizing it with learned potentials"}, "ground_state": {"method": "r²SCAN+rVV10", "program": "dft", "energy_above_hull_meV_per_atom": 33, "magnetic_order": "none"}, "notes_on_the_results": {"notes": ["Among the atoms of Sb, Vzz lies along 2 different directions.", "By Löwdin's projections, Sb's p orbital along the axis of Vzz holds 0.89 electrons, and the two across it 0.74 each on average. These counts move charge from anions to cations, so they compare only between sites with like neighbours, and to about 0.03 electron. In our tests an imbalance of under 0.2 electron followed the gradient poorly."]}, "run_times": {"this_property": ["r²SCAN+rVV10 single point with electric field gradients (20 atoms, 84 k-points): 12 s on 16 vCPUs (AMD EPYC).", "r²SCAN+rVV10 single point (20 atoms, 84 k-points): 15 s on 16 vCPUs (AMD EPYC).", "Together these used 7.2 vCPU-minutes."]}}